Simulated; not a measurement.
{"formula": "SrCaBi2", "space_group": "P4/mmm", "property": "orbital make-up of the electronic states", "method": {"name": "r²SCAN+rVV10, with Löwdin's projections of the states", "program": "our DFT code", "known_error": "In our tests on 61 crystals, our DFT code and VASP agreed within 0.05 eV on a centre and 1 point on a share nine times in ten, but another choice of orbitals often changes a share by 10 to 60% of itself, and typically moves a centre by 0.1 eV, or by 0.3 for an early metal's d and 0.7 for a metal's p."}, "notes": ["Our DFT code projects the states on free atoms' orbitals, made orthogonal by Löwdin's method, and our own script averages over energy, so counts and shares are approximate.", "A shell's centre is the mean energy of the middle 80% of its filled states, over all its element's atoms, and its marks are the means around their 10% and 90% points. Its count includes its share of the bonds, so a formally empty shell has one too.", "Energies are from the Fermi level, and states are counted down to −17 eV. A shell may have gaps between its marks, so its centre is a mean and needn't be a level. Weight in a distant band can pull a mark far out, and the centre too.", "Densities of states are of both spins, and are converged to about 5%, except beside narrow peaks and in dips. Those at the Fermi level are averaged over about 0.1 eV, so beside a steep edge they take in its tail.", "The rest of the states lies in shells that aren't named, such as most elements' outer s, or in no orbital, as between the atoms. Most metals' empty p shells aren't projected on, so their neighbours' counts and shares take in part of that weight.", "The empty d shells of Sr and Ca are projected on for the shares, and not for the counts.", "The d shells of Sr and Ca are wide enough to take in part of the neighbours' states, so their weight at the Fermi level can be too high.", "These states are calculated without spin–orbit coupling, which would split Bi 6p."], "structure": {"cell": {"a": 5.394, "c": 4.429}, "sites": [["Sr", "1a", 0, 0, 0], ["Ca", "1c", 0.5, 0.5, 0], ["Bi", "2e", 0, 0.5, 0.5]], "relaxed_in": "r²SCAN+rVV10", "starting_structure": "a calculated one from the Alexandria database"}, "values": {"filled_shells": {"Bi 6s": {"electrons_per_atom": 1.9, "centre_eV": -10.77, "lower_mark_eV": -11.4, "upper_mark_eV": -8.6}, "Bi 6p": {"electrons_per_atom": 4.3, "centre_eV": -2.26, "lower_mark_eV": -3.7, "upper_mark_eV": -0.7}}, "states_at_the_fermi_level_per_eV_per_atom": 0.34, "mean_states_per_eV_per_atom_in_ranges_from_the_fermi_level": {"−1.5 to 0 eV": 0.49, "−0.3 to 0 eV": 0.35, "0 to 0.3 eV": 0.37, "0 to 1.5 eV": 0.48}, "shares_at_the_fermi_level_percent": {"Bi 6p": 69, "Sr 4d": 12, "Ca 3d": 11, "Bi 6s": 3, "the rest": 5}, "states_at_the_fermi_level_per_eV_per_atom_of_its_element": {"Sr 4d": 0.16, "Ca 3d": 0.15, "Bi 6s": 0.018, "Bi 6p": 0.47}}, "ground_state": {"method": "r²SCAN+rVV10", "program": "our DFT code", "energy_above_hull_meV_per_atom": 99, "magnetic_order": "none"}, "notes_on_the_results": {"notes": ["Within 1.5 eV of the Fermi level the density of states, per eV and atom and averaged over about 0.1 eV, is highest (0.95) at the upper end of that range. Within 1.5 eV of the Fermi level it is lowest (0.34) at the Fermi level."]}, "run_times": {"this_property": ["Our DFT code, r²SCAN+rVV10 single point with density of states, 2 runs (4 atoms, 392 k-points, 2,160-point k-mesh for the density of states): 27 s each on 4 vCPUs (AMD EPYC).", "Of these, the runs added for the analysis of the shells (methods run: r²SCAN+rVV10) used 1.8 vCPU-minutes.", "Of these, the runs added for the analysis of the Fermi level (methods run: r²SCAN+rVV10) used 1.8 vCPU-minutes.", "A calculation may also rest on runs that weren't added for it."]}}